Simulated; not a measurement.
{"material": "Lu₅Si₃ on diamond(110)", "family": "contacts to diamond", "design": {"semiconductor": "diamond", "face": "(110)", "contact": "Lu5Si3", "termination": null}, "name": "Lu₅Si₃ on diamond(110)", "semiconductor": "diamond", "semiconductor_face": "(110)", "contact": "Lu5Si3", "contact_structure": "relaxed from COD 7222809", "contact_space_group": "P6_3/mcm", "spin": "none, so any magnetic order is left out", "terminating_element": null, "segregated_element": null, "method": "Periodic cells of alternating semiconductor and contact, each with two interfaces and its own orientation of the contact, which takes the strain. The learned potential PET-MAD chose each cell's endings and arrangement. Our DFT code then relaxed all but the semiconductor's middle in r²SCAN (PAW, 480 eV). A barrier joins r²SCAN's Fermi level to the bulk's HSE06 band edges through the electrostatic potential in that middle, with spin–orbit coupling in the valence edge. It and the interface energy are means of the cell's two interfaces. The interface energy is against the bulk semiconductor and the strained contact, whose strain energy is the learned potential's, at the chemical potentials given, which are in the middle of any range that is left free, and against the pure element for any added atoms. That with no reservoir has each cell at the potentials that favour it least, of those that the two crystals allow. A relaxation has settled once its forces are under 0.12 eV/Å and the next step promises under 0.03 eV, or once they are under 0.35 eV/Å and two steps have gained under 0.03 eV.", "check_against_measurements": {"summary": "This method failed its comparison with measurements on such contacts. Against published hole barriers of 38 contacts on bare or terminated diamond, it was 0.62 eV off (root mean square), and 0.31 eV too high on average. The difference between two contacts or terminations was 0.66 eV off, which ties with the 0.67 eV of predicting none. Compounds and interface energies are unchecked. That comparison came before terminated faces were made to keep their order, and a rerun of most of those cases was no better. The calculated gap is 5.30 eV, against a measured 5.47 (as quoted by Baumann and Nemanich, Journal of Applied Physics 83, 2072, 1998). So these values are this method's, and aren't known to be a real contact's.", "properties": {}}, "known_limit": "Where our DFT code holds a lanthanide's 4f shell in the core, it uses pslibrary's PAW files with an added f projector. That projector was set by agreement with VASP, so a repeat in VASP isn't wholly independent.", "notes": ["with one cell, the barrier is that of the arrangement found, and another search could give a different one", "the 4f electrons of Lu are held in the core, as for a trivalent atom", "every interface is clean and at 0 K; the search lets the outer 3 to 4 Å of each crystal mix, which for a reactive metal can take up most or all of the contact, as that may be only 11 Å thick", "the search is short and can miss the lowest arrangement, and the barriers have no image lowering or band bending", "the k-mesh is shifted to leave out the zone's centre, so states at a band's very edge aren't sampled; a negative barrier means that the Fermi level lies in the band, and its size is rough", "VASP supplied the band edges' small steps from the k-mesh to the true extrema, and the spin–orbit shift"], "electron_barrier_eV": 4.24, "hole_barrier_eV": 1.06, "hse06_band_gap_eV": 5.3, "interface_energy_J_per_m2": 3.37, "interface_energy_with_no_reservoir_J_per_m2": 3.37, "values_are": "means over the cells", "cells_without_a_result": 0, "barrier_standard_error_eV": 0.14, "barrier_standard_error_is": "from the 0.14 eV by which such a contact's cells usually scatter", "chemical_potentials_against_the_elements_eV": {"C": 0.0, "Lu": -0.64, "Si": -1.06}, "cells": [{"contact_face": "(10-10)", "contact_strains_percent": [6.4, 0.4], "area_angstrom2": 53.8, "formula": "C156Lu20Si12", "electron_barrier_eV": 4.24, "hole_barrier_eV": 1.06, "interface_energy_J_per_m2": 3.37, "k_mesh": [4, 4, 1], "largest_force_eV_per_angstrom": 0.303, "relaxation_settled": true, "thickest_mixed_layer_angstrom": 0.0, "contact_atoms": 32, "contact_atoms_over_3.6_angstrom_from_the_semiconductors": 20, "structure_from_the_learned_potential": {"lattice_angstrom": [[5.035, 3.561, 0.0], [-5.035, 7.121, 0.0], [-0.07, -0.006, 30.301]], "species": ["Si", "Si", "Lu", "Lu", "Lu", "Lu", "Lu", "Lu", "Si", "Si", "C", "C", "C", "C", "C", "C", "C", "C", "C", "C", "C", "C", "C", "C", "C", "C", "C", "C", "C", "C", "C", "C", "C", "C", "C", "C", "C", "C", "C", "C", "C", "C", "C", "C", "C", "C", "C", "C", "C", "C", "C", "C", "C", "C", "C", "C", "C", "C", "C", "C", "C", "C", "C", "C", "C", "C", "C", "C", "C", "C", "C", "C", "C", "C", "C", "C", "C", "C", "C", "C", "C", "C", "C", "C", "C", "C", "C", "C", "C", "C", "C", "C", "C", "C", "C", "C", "C", "C", "C", "C", "C", "C", "C", "C", "C", "C", "C", "C", "C", "C", "C", "C", "C", "C", "C", "C", "C", "C", "C", "C", "C", "C", "C", "C", "C", "C", "C", "C", "C", "C", "C", "C", "C", "C", "C", "C", "C", "C", "C", "C", "C", "C", "C", "C", "C", "C", "C", "C", "C", "C", "C", "C", "C", "C", "C", "C", "C", "C", "C", "C", "C", "C", "C", "C", "C", "C", "Si", "Si", "Lu", "Lu", "Lu", "Lu", "Lu", "Lu", "Si", "Si", "Lu", "Lu", "Lu", "Lu", "Si", "Si", "Si", "Si", "Lu", "Lu", "Lu", "Lu"], "cartesian_positions_angstrom": [[0.188, 5.758, -12.339], [-1.348, 2.273, -12.338], [-3.1, 4.957, -12.301], [1.928, 3.074, -12.298], [-1.068, 7.532, -10.418], [-0.109, 0.503, -10.402], [-0.596, 4.028, -10.172], [1.936, 5.764, -9.916], [-3.153, 5.621, -9.606], [1.973, 2.368, -9.606], [3.748, 4.416, -8.251], [0.02, 7.155, -8.254], [-1.273, 7.962, -8.192], [1.308, 7.997, -8.189], [-0.006, 0.038, -8.189], [-2.536, 7.11, -8.188], [2.468, 3.561, -8.186], [-3.774, 8.004, -8.185], [1.2, 4.416, -8.152], [-2.466, 3.579, -8.144], [-0.013, 3.606, -8.038], [-1.252, 4.392, -8.039], [0.01, 9.776, -6.971], [-1.266, 8.903, -6.969], [3.766, 5.32, -6.953], [0.013, 6.244, -6.963], [1.256, 5.358, -6.927], [2.509, 2.658, -6.92], [-3.767, 5.34, -6.922], [-2.518, 6.221, -6.92], [2.525, 6.204, -6.918], [-0.009, 2.628, -6.914], [-1.248, 5.375, -6.916], [1.259, 1.781, -6.922], [3.777, 4.439, -5.676], [-0.005, 7.127, -5.684], [2.524, 3.552, -5.668], [-0.005, 10.667, -5.681], [-1.262, 8.018, -5.676], [-2.517, 3.557, -5.664], [-2.518, 7.121, -5.666], [1.254, 8.008, -5.665], [1.261, 4.449, -5.668], [-3.78, 8.002, -5.665], [0.001, 3.551, -5.648], [-1.254, 4.45, -5.651], [-1.256, 8.899, -4.412], [3.777, 5.339, -4.411], [2.518, 6.231, -4.403], [2.522, 2.669, -4.404], [-3.775, 5.342, -4.406], [0.0, 2.668, -4.398], [-0.001, 9.792, -4.411], [1.259, 5.336, -4.405], [0.003, 6.235, -4.411], [-2.512, 6.23, -4.402], [1.261, 1.778, -4.403], [-1.253, 5.338, -4.403], [-2.518, 7.121, -3.147], [1.259, 8.011, -3.147], [2.518, 3.561, -3.147], [-3.777, 8.011, -3.147], [0.0, 3.561, -3.147], [3.777, 4.451, -3.147], [0.0, 7.121, -3.147], [-1.259, 4.451, -3.147], [0.0, 0.0, -3.147], [-1.259, 8.011, -3.147], [-2.518, 3.561, -3.147], [1.259, 4.451, -3.147], [-1.259, 8.902, -1.888], [-2.518, 6.231, -1.888], [3.777, 5.341, -1.888], [2.518, 2.67, -1.888], [1.259, 5.341, -1.888], [0.0, 2.67, -1.888], [-3.777, 5.341, -1.888], [0.0, 6.231, -1.888], [1.259, 1.78, -1.888], [0.0, 9.792, -1.888], [-1.259, 5.341, -1.888], [2.518, 6.231, -1.888], [0.0, 0.0, -0.629], [-1.259, 8.011, -0.629], [0.0, 3.561, -0.629], [3.777, 4.451, -0.629], [-2.518, 3.561, -0.629], [1.259, 4.451, -0.629], [-2.518, 7.121, -0.629], [1.259, 8.011, -0.629], [2.518, 3.561, -0.629], [1.259, 0.89, -0.629], [0.0, 7.121, -0.629], [-1.259, 4.451, -0.629], [1.259, 1.78, 0.629], [0.0, 9.792, 0.629], [1.259, 5.341, 0.629], [0.0, 2.67, 0.629], [-1.259, 5.341, 0.629], [2.518, 6.231, 0.629], [-1.259, 8.902, 0.629], [-2.518, 6.231, 0.629], [-1.259, 1.78, 0.629], [2.518, 2.67, 0.629], [-3.777, 5.341, 0.629], [0.0, 6.231, 0.629], [2.518, 3.561, 1.888], [1.259, 0.89, 1.888], [-2.518, 3.561, 1.888], [1.259, 4.451, 1.888], [0.0, 7.121, 1.888], [-1.259, 4.451, 1.888], [0.0, 0.0, 1.888], [-1.259, 8.011, 1.888], [0.0, 3.561, 1.888], [3.777, 4.451, 1.888], [-2.518, 7.121, 1.888], [1.259, 8.011, 1.888], [-1.259, 1.78, 3.147], [2.518, 2.67, 3.147], [-1.259, 5.341, 3.147], [2.518, 6.231, 3.147], [-3.777, 5.341, 3.147], [0.0, 6.231, 3.147], [1.259, 1.78, 3.147], [0.0, 9.792, 3.147], [1.259, 5.341, 3.147], [0.0, 2.67, 3.147], [-1.259, 8.902, 3.147], [-2.518, 6.231, 3.147], [-2.526, 7.122, 4.383], [-3.776, 8.025, 4.393], [3.787, 4.455, 4.41], [0.002, 7.126, 4.407], [0.009, -0.005, 4.403], [-1.264, 4.446, 4.407], [-1.264, 8.014, 4.405], [1.263, 4.457, 4.412], [-0.0, 3.568, 4.403], [2.528, 3.575, 4.414], [2.514, 7.112, 4.416], [1.261, 8.005, 4.42], [1.274, 1.825, 5.662], [-1.256, 5.349, 5.658], [-1.254, 1.791, 5.661], [-1.254, 8.926, 5.66], [-2.522, 6.2, 5.652], [-0.005, 6.227, 5.656], [0.012, 9.776, 5.665], [0.001, 2.667, 5.659], [2.539, 2.691, 5.691], [-3.783, 5.329, 5.697], [1.252, 5.346, 5.704], [2.522, 6.228, 5.708], [-3.764, 7.96, 6.78], [-2.523, 7.176, 6.779], [-4.98, 7.156, 6.888], [-1.31, 7.99, 6.886], [-0.049, 7.131, 6.92], [-0.009, 3.562, 6.923], [-2.511, 3.607, 6.925], [-1.248, 4.457, 6.923], [1.258, 4.405, 6.927], [3.823, 4.448, 6.925], [2.542, 3.595, 6.986], [1.235, 7.975, 6.985], [-0.613, 5.95, 8.337], [-0.693, 2.078, 8.344], [-0.65, 9.364, 8.659], [-3.158, 7.572, 8.918], [-2.686, 4.054, 9.152], [1.385, 3.97, 9.157], [-0.649, 6.623, 11.037], [-0.65, 1.397, 11.039], [2.638, 2.194, 11.075], [-3.931, 5.826, 11.074], [-2.539, 3.994, 12.765], [1.235, 4.024, 12.765], [-0.651, 9.352, 13.386], [-3.166, 7.568, 13.294], [-0.371, 6.248, 13.773], [-0.93, 1.776, 13.774], [2.149, 2.685, 15.268], [-3.452, 5.332, 15.266], [1.865, 5.788, 15.66], [-0.652, 4.009, 15.75], [-0.022, 0.439, 16.274], [-1.281, 7.584, 16.278]]}, "structure_relaxed_in_r2scan": {"lattice_angstrom": [[5.035, 3.561, 0.0], [-5.035, 7.121, 0.0], [-0.082, -0.003, 30.351]], "species": ["Si", "Si", "Lu", "Lu", "Lu", "Lu", "Lu", "Lu", "Si", "Si", "C", "C", "C", "C", "C", "C", "C", "C", "C", "C", "C", "C", "C", "C", "C", "C", "C", "C", "C", "C", "C", "C", "C", "C", "C", "C", "C", "C", "C", "C", "C", "C", "C", "C", "C", "C", "C", "C", "C", "C", "C", "C", "C", "C", "C", "C", "C", "C", "C", "C", "C", "C", "C", "C", "C", "C", "C", "C", "C", "C", "C", "C", "C", "C", "C", "C", "C", "C", "C", "C", "C", "C", "C", "C", "C", "C", "C", "C", "C", "C", "C", "C", "C", "C", "C", "C", "C", "C", "C", "C", "C", "C", "C", "C", "C", "C", "C", "C", "C", "C", "C", "C", "C", "C", "C", "C", "C", "C", "C", "C", "C", "C", "C", "C", "C", "C", "C", "C", "C", "C", "C", "C", "C", "C", "C", "C", "C", "C", "C", "C", "C", "C", "C", "C", "C", "C", "C", "C", "C", "C", "C", "C", "C", "C", "C", "C", "C", "C", "C", "C", "C", "C", "C", "C", "C", "C", "Si", "Si", "Lu", "Lu", "Lu", "Lu", "Lu", "Lu", "Si", "Si", "Lu", "Lu", "Lu", "Lu", "Si", "Si", "Si", "Si", "Lu", "Lu", "Lu", "Lu"], "cartesian_positions_angstrom": [[0.276, 5.759, -12.357], [-1.421, 2.269, -12.362], [-3.145, 4.957, -12.292], [1.985, 3.063, -12.291], [-1.09, 7.513, -10.44], [-0.051, 0.512, -10.44], [-0.585, 4.027, -10.229], [1.968, 5.748, -9.793], [-3.21, 5.669, -9.568], [2.043, 2.323, -9.567], [3.761, 4.419, -8.232], [0.034, 7.158, -8.231], [-1.268, 7.958, -8.193], [1.315, 8.012, -8.17], [0.02, 0.055, -8.197], [-2.531, 7.109, -8.166], [2.48, 3.564, -8.174], [-3.751, 8.025, -8.167], [1.21, 4.396, -8.109], [-2.46, 3.613, -8.105], [-0.011, 3.623, -8.031], [-1.239, 4.393, -8.028], [0.013, 9.788, -6.973], [-1.256, 8.906, -6.971], [3.777, 5.322, -6.953], [0.022, 6.251, -6.958], [1.264, 5.361, -6.922], [2.525, 2.665, -6.911], [-3.762, 5.353, -6.907], [-2.51, 6.228, -6.915], [2.531, 6.205, -6.923], [-0.003, 2.623, -6.919], [-1.236, 5.394, -6.918], [1.273, 1.789, -6.915], [3.78, 4.435, -5.675], [0.014, 7.134, -5.676], [2.526, 3.553, -5.661], [0.004, 10.674, -5.677], [-1.246, 8.015, -5.68], [-2.506, 3.56, -5.661], [-2.508, 7.13, -5.663], [1.268, 8.014, -5.662], [1.265, 4.446, -5.657], [-3.773, 8.004, -5.664], [0.004, 3.559, -5.654], [-1.25, 4.455, -5.657], [-1.249, 8.9, -4.413], [3.782, 5.337, -4.413], [2.524, 6.228, -4.405], [2.528, 2.666, -4.401], [-3.766, 5.344, -4.404], [0.004, 2.665, -4.402], [0.007, 9.788, -4.41], [1.263, 5.342, -4.405], [0.009, 6.237, -4.412], [-2.504, 6.231, -4.405], [1.266, 1.779, -4.406], [-1.243, 5.344, -4.402], [-2.518, 7.121, -3.147], [1.259, 8.011, -3.147], [2.518, 3.561, -3.147], [-3.777, 8.011, -3.147], [0.0, 3.561, -3.147], [3.777, 4.451, -3.147], [0.0, 7.121, -3.147], [-1.259, 4.451, -3.147], [0.0, 0.0, -3.147], [-1.259, 8.011, -3.147], [-2.518, 3.561, -3.147], [1.259, 4.451, -3.147], [-1.259, 8.902, -1.888], [-2.518, 6.231, -1.888], [3.777, 5.341, -1.888], [2.518, 2.67, -1.888], [1.259, 5.341, -1.888], [0.0, 2.67, -1.888], [-3.777, 5.341, -1.888], [0.0, 6.231, -1.888], [1.259, 1.78, -1.888], [0.0, 9.792, -1.888], [-1.259, 5.341, -1.888], [2.518, 6.231, -1.888], [0.0, 0.0, -0.629], [-1.259, 8.011, -0.629], [0.0, 3.561, -0.629], [3.777, 4.451, -0.629], [-2.518, 3.561, -0.629], [1.259, 4.451, -0.629], [-2.518, 7.121, -0.629], [1.259, 8.011, -0.629], [2.518, 3.561, -0.629], [1.259, 0.89, -0.629], [0.0, 7.121, -0.629], [-1.259, 4.451, -0.629], [1.259, 1.78, 0.629], [0.0, 9.792, 0.629], [1.259, 5.341, 0.629], [0.0, 2.67, 0.629], [-1.259, 5.341, 0.629], [2.518, 6.231, 0.629], [-1.259, 8.902, 0.629], [-2.518, 6.231, 0.629], [-1.259, 1.78, 0.629], [2.518, 2.67, 0.629], [-3.777, 5.341, 0.629], [0.0, 6.231, 0.629], [2.518, 3.561, 1.888], [1.259, 0.89, 1.888], [-2.518, 3.561, 1.888], [1.259, 4.451, 1.888], [0.0, 7.121, 1.888], [-1.259, 4.451, 1.888], [0.0, 0.0, 1.888], [-1.259, 8.011, 1.888], [0.0, 3.561, 1.888], [3.777, 4.451, 1.888], [-2.518, 7.121, 1.888], [1.259, 8.011, 1.888], [-1.259, 1.78, 3.147], [2.518, 2.67, 3.147], [-1.259, 5.341, 3.147], [2.518, 6.231, 3.147], [-3.777, 5.341, 3.147], [0.0, 6.231, 3.147], [1.259, 1.78, 3.147], [0.0, 9.792, 3.147], [1.259, 5.341, 3.147], [0.0, 2.67, 3.147], [-1.259, 8.902, 3.147], [-2.518, 6.231, 3.147], [-2.522, 7.121, 4.397], [-3.772, 8.019, 4.403], [3.776, 4.454, 4.404], [0.004, 7.124, 4.401], [0.006, 0.007, 4.4], [-1.258, 4.442, 4.403], [-1.263, 8.009, 4.403], [1.263, 4.454, 4.417], [0.003, 3.566, 4.405], [2.523, 3.574, 4.412], [2.516, 7.116, 4.418], [1.26, 8.001, 4.413], [1.271, 1.834, 5.664], [-1.255, 5.352, 5.65], [-1.252, 1.786, 5.651], [-1.263, 8.931, 5.66], [-2.53, 6.184, 5.658], [-0.001, 6.225, 5.647], [0.009, 9.769, 5.66], [-0.004, 2.666, 5.66], [2.527, 2.692, 5.693], [-3.783, 5.321, 5.695], [1.255, 5.344, 5.71], [2.525, 6.223, 5.71], [-3.76, 7.951, 6.77], [-2.528, 7.183, 6.768], [-4.98, 7.176, 6.845], [-1.307, 7.96, 6.842], [-0.045, 7.123, 6.91], [-0.024, 3.548, 6.91], [-2.494, 3.615, 6.93], [-1.237, 4.473, 6.903], [1.242, 4.395, 6.933], [3.824, 4.449, 6.913], [2.541, 3.597, 6.97], [1.238, 7.972, 6.967], [-0.54, 5.902, 8.307], [-0.76, 2.123, 8.308], [-0.67, 9.37, 8.531], [-3.166, 7.556, 8.968], [-2.653, 4.065, 9.176], [1.338, 3.941, 9.178], [-0.605, 6.619, 11.031], [-0.7, 1.389, 11.03], [2.708, 2.187, 11.1], [-4.023, 5.818, 11.096], [-2.517, 4.007, 12.762], [1.208, 4.002, 12.765], [-0.654, 9.342, 13.483], [-3.175, 7.567, 13.27], [-0.424, 6.248, 13.798], [-0.892, 1.761, 13.795], [2.097, 2.69, 15.295], [-3.407, 5.324, 15.292], [1.859, 5.79, 15.607], [-0.656, 4.004, 15.82], [-0.004, 0.448, 16.324], [-1.313, 7.565, 16.329]]}}], "run_times": ["structure search with the learned potential PET-MAD (188 atoms): 1,878 s on 16 vCPUs (AMD EPYC).", "r²SCAN relaxation in our DFT code (188 atoms): 537 s on 16 vCPUs (AMD EPYC).", "r²SCAN single point in our DFT code (188 atoms): 196 s on 16 vCPUs (AMD EPYC)."]}